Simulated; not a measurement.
{"formula": "Y6InAl2", "space_group": "Immm", "property": "optical response and colour of a metal", "method": {"name": "r²SCAN", "program": "dft", "known_error": "In our tests on 21 metals, its reflectance near 633 nm missed the measured one by 4 percentage points in the median, but by 19 to 28 in copper, TiN and AuAl₂, and in an earlier test by 38 in VN."}, "notes": ["The spectrum is that of independent particles, without local fields or spin–orbit coupling. The free electrons' damping isn't calculated, but taken as 0.1 eV. The transitions between bands are smeared by 0.1 eV, and their lifetimes, which would smooth peaks and dips, are left out.", "A reflectance is a flat surface's at normal incidence, and the colour is that of its mirror reflection in daylight. They and ε are means over polarisations. The film is free-standing and has that mean ε, and the sunlight is AM1.5G. The sphere is far smaller than the wavelength, and a value for a range is a mean over photon energy.", "The lowest plasmon is taken as the first energy at which ε₁ rises through zero with an ε₂ under 2, or under 5 if that zero is sharp. The strongest peak of energy loss can lie far higher. Over 8 eV ε₁ often grazes zero, so the plasmon can be many eV wide, and another zero could have counted. Its energy hasn't been tested against measurement."], "structure": {"cell": {"a": 9.725, "b": 9.85, "c": 10.724}, "sites": [["Y", "8l", 0, 0.295, 0.3205], ["Y", "8m", 0.2003, 0, 0.2422], ["Y", "8n", 0.1825, 0.2747, 0], ["In", "2a", 0, 0, 0], ["In", "2c", 0.5, 0.5, 0], ["Al", "4e", 0.3567, 0, 0], ["Al", "4j", 0.5, 0, 0.3796]], "relaxed_in": "r²SCAN", "starting_structure": "a calculated one from the Alexandria database"}, "values": {"unscreened_plasma_energy_of_free_electrons_eV": 1.33, "least_unscreened_plasma_energy_over_polarisations_eV": 1.27, "polarisation_of_plasmon_and_onset": "along a", "lowest_plasmon_eV": 12.53, "interband_onset_eV": null, "reflectance_percent": {"450 nm": 45, "550 nm": 50, "633 nm": 56, "650 nm": 56}, "permittivity_at_633_nm": {"ε1": -4.2, "ε2": 15}, "interband_ε2": {"0.5 eV": 52, "0.75 eV": 44, "1 eV": 39, "1.25 eV": 31, "1.5 eV": 23, "2 eV": 14, "3 eV": 9.2, "5 eV": 5.8}, "plasmonic_quality_−ε1/ε2_at_633_nm": 0.28, "colour_CIELAB": {"L*": 76, "a*": 3, "b*": 5, "C*": 6}, "sunlight_absorbed_by_an_opaque_piece_percent": 44, "daylight_through_a_10_nm_film_percent": 34, "width_of_hyperbolic_range_eV": 0.0, "absorption_of_a_small_sphere_in_water_um2_per_um3": {"400 to 700 nm": 23, "700 to 1350 nm": 5.6}, "mean_interband_ε2_from_800_to_2500_nm": 37}, "ground_state": {"method": "r²SCAN", "program": "dft", "energy_above_hull_meV_per_atom": 11, "magnetic_order": "none"}, "notes_on_the_results": {"notes": ["The free electrons' plasma energy is 1.33 eV (1.4 along a, 1.3 along b and 1.3 along c). The plasmon is given for light polarised along a, where the crystal conducts best. That polarisation's ε₁ first rises through zero at 2.28 eV, but with an ε₂ of 11 that is too damped to count as a plasmon. The lowest zero that is sharp, or has little loss, is the plasmon at 12.53 eV.", "For light polarised along a, the ε₂ of the transitions between bands is already over 1 at 0.3 eV, the lowest energy that is looked at, so no onset is given. A clear window, in which it stays under 1 just above the plasmon, is looked for only where the plasmon lies under 5 eV.", "At 633 nm, depending on the polarisation, it reflects 56% along a, 51% along b and 60% along c, a contrast of 9 points.", "The absorption of a small sphere of it in water has no strong, clear peak between 0.5 and 5 eV, but rises to 68 μm² per μm³ by 5 eV. The sphere's plasmon needs ε₁ near −3.5 and a small ε₂.", "From 4.85 eV to 5.74 eV, ε₁ is negative for one polarisation and positive for another, and that is the widest of several such stretches. But to count as hyperbolic it has to be larger in size than ε₂ in both, and no such range is 0.05 eV wide. Within that stretch it comes nearest at 5.52 eV, where ε is −0.71 + 5.7i along a, −0.31 + 6.3i along b and 0.75 + 6.2i along c."]}, "run_times": {"this_property": ["r²SCAN single point with independent-particle optics (18 atoms, 5×5×5 k-mesh, 285 bands, k·p interpolation between the k-points): 73 s on 16 vCPUs (AMD EPYC)."]}}